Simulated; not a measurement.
{"film": "amorphous In–Ga oxide (In:Ga = 3:1)", "defect": "one H in an oxygen vacancy", "method": "Plane-wave PAW DFT in VASP 6.6.1, with the potentials In_d, Ga_d_GW, Zn, O and H, at 450 eV, in a periodic amorphous cell of about 72 metal atoms, made self-consistent at the one k-point (¼, ¼, ¼). Each run begins with a rough one in PBEsol, which in a charged cell gives a BRMIX warning, as it starts from neutral atoms. Every run is a single point at a structure that r²SCAN relaxed in our DFT code, in a cell that a learned potential had quenched. A defect's structure is a minimum from a search about one site. It needn't be the lowest there, nor its charge the stable one. The cell has one defect for about 100 O, and a uniform background cancels any charge. Its O are matched to the perfect film's by the least movement, which also names any vacant site, and a distance from the defect is from the nearest of that site and its H. r²SCAN and LAK are meta-GGAs, and HSE06 is a screened hybrid. A quadrupole coupling, as NMR sees it, is C_Q = eQV_zz/h, where V_zz is the largest principal value in size of the electric field gradient at the nucleus, with the atoms at rest and no spin. η is that tensor's asymmetry, from 0 to 1, and near 1 the sign of C_Q means little. Q is 2.85783 for ²H, −25.58 for ¹⁷O, 772 for ¹¹⁵In, 107 for ⁷¹Ga and 122 for ⁶⁷Zn, in mb (Pyykkö, Mol. Phys. 116, 1328, 2018), the last good to 8%. The cores are frozen, so their polarisation is left out. The atoms described are any H, any hydroxyl's O, the nearest metal to any H on metal and, where electrons are trapped, the nearby metal or pair of metals whose spheres gain most s electrons in r²SCAN. Beside an H, those must also match the metals that hold the electrons in our DFT code. If that leaves no O or no metal, the most changed one is added, which is that within 4 Å whose 1s level the defect moves most, up or down. In, Ga and Zn count as bonded to O within 2.65, 2.35 and 2.5 Å, and to H within 2.45, 2.2 and 2.25, and H to O within 1.3.", "film's_making": "The film is modelled by 8 cubic, periodic and stoichiometric cells of 180 atoms, with no surface and no hydrogen of their own. A learned potential cooled each from a melt, at 10 K/ps from 1,900 to 700 K, at no pressure. r²SCAN relaxed the cells to zero pressure, though a cube keeps a shear stress of about 1 GPa, and aged them: it put a vacancy (neutral, and +2) or a proton at each O, or a hydride beside each metal atom, relaxed, undid that and relaxed again, and kept any form that was over 0.04 eV lower with no O–O or metal–metal bond. A wider search can still find lower ones. A sputtered or ALD film isn't made so, and its structure may differ.", "known_errors": "Against PySCF's r²SCAN with all electrons in 11 small molecules, the gradients at In, Ga and Zn were on average 10 to 12% too small with the usual potentials, and 2 to 4% with semicore ones, which free the next s and p shells. With either they were about 4% too small at O, and 3% too large at H. In four cells of amorphous InGaZnO₄, semicore potentials raised In's by 10%, Ga's by 9% and Zn's by 4%. No value here is corrected for that. In five defects' cells with the usual potentials, a cutoff of 600 eV or four k-points moved an element's in r²SCAN by under 1% on average. No larger cell was tried, and no second code has repeated a film.", "lab_check": "Against seven measured couplings of Zn, Ga and O in crystalline oxides and hydroxides, r²SCAN's median miss was 20%, which misses our bar of 15%, LAK's 20% and HSE06's 18%. r²SCAN's were 20 to 26% too small at three Ga, 43% at the one Zn, and up to 17% too large at three O. With semicore potentials, which we tried afterwards, its median miss was 18%. We found none at In or H, or in a film.", "series": "Quadrupole couplings: single H atoms in oxygen vacancies in amorphous In–Ga oxide (In:Ga = 3:1)", "cell": {"name": "cell 4, site 170", "atoms_with_no_defect": "In54 Ga18 O108", "side_Å": 13.26, "film's_density_g/cm³": 6.51}, "charge": "−1", "hydrogen_is": "H on metal", "metals_about_the_vacant_site_in_the_perfect_film": "In3", "atoms_within_4_Å_of_the_defect_or_described_below,_by_their_numbers_in_this_cell,_xyz_in_Å": "the vacant site: 0.54 -0.28 2.17; H 179: 0.00 0.00 0.00; In 12: 1.58 -0.92 1.74; In 20: -1.27 0.94 1.00; In 23: -0.51 -1.22 3.55; In 27: 1.26 1.38 -1.11; In 35: -0.79 -1.23 -1.63; O 114: -2.28 -0.55 -0.30; O 76: 0.47 2.35 0.59; O 160: 2.51 0.09 0.10; O 113: 1.00 -0.32 -2.35; O 112: 0.72 -2.58 -0.64; O 98: 3.03 -0.43 3.37; O 121: -2.20 -0.10 2.64; O 123: -0.58 2.14 -1.84; O 170: 1.87 -2.97 2.30; O 128: 0.01 0.33 5.11; O 117: -1.36 -2.91 2.18; O 102: 0.99 -2.28 4.86; O 93: -0.49 2.81 3.20; In 5: 2.84 -1.64 -1.42; O 83: -1.90 0.03 -3.05; In 2: -2.86 -1.87 1.13; O 125: -2.43 2.64 0.92; In 24: 0.43 -3.92 1.24; In 19: 2.16 -0.64 5.55; In 42: 3.84 1.44 2.78; O 77: 2.37 2.74 3.53; In 0: 0.65 2.39 4.86; In 25: -1.05 3.68 -0.52", "about_this_form": ["This form is a minimum in r²SCAN, but not in HSE06. Relaxing it in HSE06 in our DFT code led to another structure, with a move of 0.5 Å and a formation energy about 0.2 eV lower. All values here, HSE06's included, are at r²SCAN's structure.", "A wider search in r²SCAN has since found a lower form at this site and charge.", "In r²SCAN this form's highest filled level lies over the conduction edge or within 0.3 eV of it, so in a larger cell the band may take its electrons.", "Its H is bonded as at charge +1, and metals nearby trap the two further electrons. Except in Ga-rich films with no In, such forms nearly always lie over their site's form at +1 in HSE06, even with the Fermi level at the conduction edge."], "nuclei": [{"nucleus": "²H of atom 179", "is": "an H on metal", "neighbours_(and_how_many_O_each_metal_has)": "In at 1.87 Å (4 O), In at 2.18 Å (5 O), In at 2.19 Å (5 O); nearest O at 2.37 and 2.47 Å", "C_Q_MHz": {"r²SCAN": 0.03, "LAK": 0.031, "HSE06": 0.031}, "η": {"r²SCAN": 0.49, "LAK": 0.5, "HSE06": 0.46}}, {"nucleus": "¹⁷O of atom 93", "is": "the most changed O within 4 Å", "neighbours_(and_how_many_O_each_metal_has)": "In at 2.06 Å (6 O), In at 2.11 Å (6 O), In at 2.13 Å (6 O)", "from_the_defect_Å": 3.42, "in_the_perfect_film": "In at 2.10 Å (6 O), In at 2.17 Å (6 O), In at 2.17 Å (6 O), In at 2.30 Å (6 O)", "moved_from_there_Å": 0.15, "in_the_perfect_film_in_r²SCAN": {"C_Q_MHz": -1.89, "η": 0.61}, "C_Q_MHz": {"r²SCAN": -3.32, "LAK": -3.02, "HSE06": -3.55}, "η": {"r²SCAN": 0.44, "LAK": 0.41, "HSE06": 0.48}}, {"nucleus": "¹¹⁵In of atom 20", "is": "the nearest metal to an H on metal", "neighbours": "O at 2.06, 2.16, 2.23 and 2.27 Å; H at 1.87 Å; nearest metal In at 3.13 Å", "from_the_defect_Å": 1.87, "in_the_perfect_film": "O at 2.10, 2.14, 2.18, 2.18, 2.22 and 2.30 Å; nearest metal In at 3.22 Å", "moved_from_there_Å": 0.65, "in_the_perfect_film_in_r²SCAN": {"C_Q_MHz": 201, "η": 0.9}, "C_Q_MHz": {"r²SCAN": 283, "LAK": 278, "HSE06": 297}, "η": {"r²SCAN": 0.9, "LAK": 0.92, "HSE06": 0.89}}, {"nucleus": "¹¹⁵In of atom 12", "is": "a metal with a share of the trapped electrons", "neighbours": "O at 2.13, 2.14 and 2.24 Å; nearest metal In at 2.78 Å", "from_the_defect_Å": 1.3, "in_the_perfect_film": "O at 2.06, 2.06, 2.11, 2.14 and 2.33 Å; nearest metal In at 3.08 Å", "moved_from_there_Å": 0.82, "s_electrons_gained_in_r²SCAN": 0.16, "in_the_perfect_film_in_r²SCAN": {"C_Q_MHz": 404, "η": 0.06}, "C_Q_MHz": {"r²SCAN": 260, "LAK": 271, "HSE06": 275}, "η": {"r²SCAN": 0.65, "LAK": 0.67, "HSE06": 0.65}}, {"nucleus": "¹¹⁵In of atom 23", "is": "a metal with a share of the trapped electrons", "neighbours": "O at 2.18, 2.23, 2.25, 2.26 and 2.34 Å; nearest metal In at 2.78 Å", "from_the_defect_Å": 1.97, "in_the_perfect_film": "O at 2.07, 2.18, 2.19, 2.25, 2.26 and 2.27 Å; nearest metal In at 3.24 Å", "moved_from_there_Å": 0.16, "s_electrons_gained_in_r²SCAN": 0.1, "in_the_perfect_film_in_r²SCAN": {"C_Q_MHz": -215, "η": 0.81}, "C_Q_MHz": {"r²SCAN": -179, "LAK": -196, "HSE06": -193}, "η": {"r²SCAN": 0.8, "LAK": 0.72, "HSE06": 0.79}}], "other_atoms_within_4_Å": {"columns": "the atom (and its neighbours), its distance from the defect in Å, C_Q in MHz in the perfect film in r²SCAN, the same here in r²SCAN, LAK and HSE06, and η here in r²SCAN", "rows": ["In 27 (5 O and 1 H, was 5 O) 2.18 189 164 161 171 0.28", "In 35 (5 O and 1 H, was 5 O) 2.19 -148 -121 -119 -128 0.41", "O 114 (In3) 2.37 6.01 3.78 3.44 4.01 0.58", "O 76 (In4) 2.47 3.04 2.53 2.35 2.66 0.42", "O 160 (In4) 2.51 -1.93 -2.75 2.65 -2.84 0.96", "O 113 (In3Ga) 2.58 2.88 2.63 2.52 2.71 0.21", "O 112 (In4) 2.75 2.61 -1.39 -1.46 -1.41 0.58", "O 98 (In4, was In3) 2.77 3.85 1.59 1.53 1.74 0.78", "O 121 (In4) 2.79 -2.95 -3.39 -3.17 -3.58 0.54", "O 123 (In2Ga) 2.88 5.77 5.16 4.80 5.37 0.29", "O 170 (In3) 3.00 5.51 5.67 5.29 5.96 0.05", "O 128 (In4) 3.05 3.38 2.75 2.56 2.92 0.10", "O 117 (In4) 3.24 -0.85 1.69 1.65 1.78 0.35", "O 102 (In4) 3.38 -1.07 1.22 1.23 1.31 0.87", "In 5 (7 O, was 6 O) 3.57 157 134 133 143 0.38", "O 83 (In2Ga) 3.59 6.30 6.05 5.61 6.30 0.43", "In 2 (5 O) 3.60 -260 -191 -189 -201 0.64", "O 125 (In4) 3.71 2.92 3.23 2.96 3.45 0.70", "In 24 (6 O, was 5 O) 3.76 -425 -344 -341 -364 0.51", "In 19 (6 O) 3.77 218 -253 -252 -267 0.47", "In 42 (5 O) 3.77 182 131 131 142 0.38", "O 77 (In3Ga) 3.79 2.32 2.66 2.48 2.85 0.15", "In 0 (6 O) 3.80 159 160 158 169 0.77", "In 25 (6 O) 3.86 -140 134 133 140 0.51"]}, "run_times": ["r²SCAN ground state, with core levels and field gradients, in VASP, 2 runs (180 atoms): 552 to 604 s each on 16 vCPUs (AMD EPYC).", "LAK ground state, with core levels and field gradients, in VASP (180 atoms): 824 s on 16 vCPUs (AMD EPYC).", "HSE06 ground state, with core levels and field gradients, in VASP (180 atoms): 3,038 s on 16 vCPUs (AMD EPYC)."]}